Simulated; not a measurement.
{"formula": "LaNiNpO6", "space_group": "P-31c", "property": "band gap", "method": {"name": "HSE06, without phonons or spin–orbit coupling, but for the values that name the coupling", "program": "dft", "known_error": "In our tests on 44 magnetic insulators of 3d metals, HSE06 missed the measured gap, mostly an edge of absorption, by 0.7 eV on average, and was usually too wide."}, "notes": ["Excitations within a partly filled d shell can absorb light far below this gap.", "That is with the moments along c, and is only an estimate, since a magnet's band edges may be other states in the two methods.", "The remaining notes are on the crystal's structure and ground state.", "r²SCAN+U can choose the wrong magnetic order, or give one to a crystal that really has none."], "caution": "The crystal's structure or ground state is in some doubt; see the notes after the results.", "structure": {"cell": {"a": 5.295, "c": 10.605}, "sites": [["La", "2b", 0, 0, 0], ["Ni", "2c", "1/3", "2/3", 0.25], ["Np", "2d", "2/3", "1/3", 0.25], ["O", "12i", 0.0077, 0.3643, 0.6432]], "relaxed_in": "r²SCAN+U (U = 2.4 eV on Ni)", "starting_structure": "a calculated one from the Alexandria database"}, "values": {"band_gap_eV": 2.52, "gap_type": "indirect, but nearly direct", "valence_top_at": "M", "conduction_bottom_at": "Γ", "least_direct_gap_eV": 2.53, "least_direct_gap_at": "M", "band_gap_with_spin_orbit_eV": 2.33, "sizes_of_the_largest_moments_within_atomic_spheres_μB": {"Ni": 1.69}}, "ground_state": {"method": "r²SCAN+U", "program": "dft", "energy_above_hull_meV_per_atom": 31, "band_gap_eV": 0.9, "band_gap_with_spin_orbit_eV": 0.71, "magnetic_order": "antiferromagnetic", "kind_of_order_is_decided_in_this_method": false}, "notes_on_the_results": {"notes": ["The gap with spin–orbit coupling is HSE06's, less the 0.19 eV that the coupling takes from the gap in r²SCAN+U on this structure.", "The remaining notes are on the crystal's structure and ground state.", "The magnetic order is undecided, since the lowest states are too close to rank with confidence."]}, "run_times": {"this_property": ["HSE06 single point (18 atoms, 32 k-points, spin-polarised): 3.0 min on 16 vCPUs (Intel Xeon)."]}}